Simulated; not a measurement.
{"formula": "Bi3TeSe2", "space_group": "P-3m1", "property": "plasma frequency and Fermi velocity", "method": {"name": "r²SCAN+rVV10", "program": "The DFT code and BoltzTraP2 26.3.1", "known_error": "In our tests on 28 metals, its plasma frequencies missed the measured ones by 13% in the median and were mostly too high, most of all in the magnets Fe and FeSn, at 1.7 and 2.6 times the measured."}, "notes": ["BoltzTraP2 interpolated the bands from 10252 irreducible k-points. The sums over the Fermi surface are at 300 K, without spin–orbit coupling. The plasma frequency is Drude's, unscreened. All electrons are taken to have one mean free path λ, which isn't calculated. Correlations that make electrons heavier are left out."], "caution": "Some of these results are doubtful; see the notes after them.", "structure": {"cell": {"a": 4.277, "c": 24.01}, "sites": [["Bi", "2c", 0, 0, 0.1172], ["Bi", "2d", "1/3", "2/3", 0.2721], ["Bi", "2d", "1/3", "2/3", 0.5357], ["Te", "2c", 0, 0, 0.3465], ["Se", "2d", "1/3", "2/3", 0.056], ["Se", "2d", "1/3", "2/3", 0.8044]], "relaxed_in": "r²SCAN+rVV10", "starting_structure": "a calculated one from the Open Quantum Materials Database"}, "values": {"plasma_frequency_eV": 0.67, "rms_fermi_velocity_1e5_m_per_s": 3.45, "resistivity_times_mean_free_path_1e-16_ohm_m2": 393, "lowest_plasma_frequency_eV": 0.23, "highest_plasma_frequency_eV": 0.81, "resistivity_times_mean_free_path_along_best_axis_1e-16_ohm_m2": 275, "resistivity_times_mean_free_path_along_worst_axis_1e-16_ohm_m2": null}, "ground_state": {"method": "r²SCAN+rVV10", "program": "dft", "energy_above_hull_meV_per_atom": 9, "magnetic_order": "none"}, "notes_on_the_results": {"notes": ["The plasma frequency is 0.81 eV in the ab plane and 0.23 along c, with a root mean square of 0.67. On their own k-mesh, these sums have 0.046 states per eV and atom at the Fermi level.", "The resistivity times λ is 275 × 10⁻¹⁶ Ω m² in the ab plane and 2800 along c, with a harmonic mean of 393. A product of over 999 isn't given as a value, since it is only rough, and the k-mesh's noise can make it far too low.", "In this method it has few carriers, whose number rests on a slight overlap of the bands, so these figures are only rough.", "The remaining notes are on the crystal's structure and ground state.", "Another structure of this formula, one from OQMD in space group P-3m1 too but with its atoms arranged differently, lies 7 meV per atom below the crystal.", "The ground state's bands, in r²SCAN+rVV10, touch or overlap only slightly, and that functional can close a real gap."]}, "run_times": {"this_property": ["r²SCAN+rVV10 single point with band energies, 21 runs (12 atoms, 144 k-points): from 11 s (bands at 73 k-points) to 2.0 min (bands at 1,166 k-points) on 16 vCPUs (AMD EPYC), summing to 21 min.", "BoltzTraP2, band interpolation and Boltzmann transport, 5 runs (12 atoms, 5 bands): from 2 s (32 irreducible k-points) to 7 s (1,106 irreducible k-points) on 4 vCPUs (Intel Xeon), summing to 16 s.", "BoltzTraP2, band interpolation and Boltzmann transport, 2 runs (12 atoms, 5 bands): 53 s (3,497 irreducible k-points) and 9.5 min (10,252 irreducible k-points) on 32 vCPUs (AMD EPYC).", "Together these used 11 vCPU-hours."]}}